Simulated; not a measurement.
{"formula": "GdV0.125Ti0.875O3", "space_group": "Pnma", "property": "random alloy", "of": {"alloy": "GdV1-xTixO3", "x": 0.875}, "method": {"name": "r²SCAN+U (U = 1.4 eV on Ti and 1 eV on V) on a special quasirandom cell of 80 atoms, at 0 K and without the entropy of mixing; the gap is HSE06's without spin–orbit coupling, from that cell's highest filled level to its lowest empty one", "program": "The DFT code, and icet 4.0 for the arrangement", "known_error": "In our tests on seven magnetic oxides of Ti or V, HSE06's gap was 0.9 to 2.2 eV wider than the measured one."}, "notes": ["The gap is that of one small arrangement, whose outermost levels may lie on a few atoms, so it can differ in a larger cell.", "In our tests two codes' mixing energies differed by up to 1.3 meV per atom, which here would be 0.06 eV in the interaction parameter.", "HSE06 can hold up the moments of an open d shell, and open a false gap in a compound that is really a metal, or make a real gap far too wide.", "r²SCAN+U can choose the wrong magnetic order for an end member, or give one to a crystal that really has none.", "The cell holds only 2 V atoms, so it is a rough stand-in for a random alloy.", "The distances are means over each shared site's 6 nearest atoms.", "The formation energy is relative to ferromagnetic hcp Gd, Ti's fitted energy, V's fitted energy and O₂'s fitted energy."], "caution": "Some of these results are doubtful; see the notes after them.", "structure": {"cell": {"a": 5.728, "b": 7.67, "c": 5.383}, "sites": [["Gd", "4c", 0.0721, 0.25, 0.4793], [{"V": 0.125, "Ti": 0.875}, "4a", 0, 0, 0], ["O", "4c", 0.4641, 0.25, 0.6138], ["O", "8d", 0.1926, 0.5549, 0.6939]], "relaxed_in": "r²SCAN+U", "starting_structure": "one between the relaxed GdVO3 and GdTiO3, both begun in the structure of GdVO3, which is a calculated one from the Materials Project"}, "values": {"band_gap_eV": 1.35, "mixing_energy_meV_per_atom": -0.7, "interaction_parameter_eV_per_shared_site": -0.033, "formation_energy_eV_per_atom": -3.51, "net_spin_moment_μB_per_atom": 1.18, "mean_sizes_of_spin_moments_in_atomic_spheres_μB": {"Gd": 6.82, "Ti": 0.62, "V": 1.82}, "density_g_per_cm3": 7.12, "volume_Å3_per_atom": 11.82, "volume_above_vegards_law_percent": 0.0, "mean_nearest_neighbour_distances_Å": {"V–O": 2.07, "Ti–O": 2.04}}, "ground_state": {"method": "r²SCAN+U", "program": "dft", "energy_above_hull_meV_per_atom": 1}, "notes_on_the_results": {"notes": ["The cell's spins were started in the ferrimagnetic order that was found for GdTiO3, but any on V as they lie in GdVO3, with its ions' orbitals filled as in the end members. No other start was tried, so a lower state may exist, and a real alloy's spins may be disordered. The mixing energy is taken from each end member's own lowest state, which for GdVO3 is ferrimagnetic.", "Of its spins, 13 of the 13 on Ti and 2 of the 2 on V ended against the net moment, and none had turned over.", "The structure is the supercell's average, in GdVO3's symmetry, and the atoms lie up to 0.14 Å from its sites. A learned potential took the relaxation's first steps, and DFT finished it.", "The lowest calculated mixture of competing phases rests on the fitted energy of V, with which that metal's compounds are usually off by 0.1 eV for each of its atoms, and seldom by over 0.3. Alloys and other metal-rich compounds of V are left out in r²SCAN+U, and one of them might lower the mixture."]}, "run_times": {"this_property": ["r²SCAN+U single point, 12 runs (20 atoms, spin-polarised): from 8 s (24 k-points, light settings) to 2.1 min (180 k-points) on 4 vCPUs, summing to 13 min.", "r²SCAN+U single point, 33 runs (spin-polarised, light settings): from 15 s to 1.8 min (both of those: 20 atoms, 90 k-points) on 16 vCPUs, summing to 22 min.", "r²SCAN+U search for the lowest filling of the orbitals, 4 runs (20 atoms, 18 k-points, spin-polarised, light settings): 24 s to 13 min each on 4 vCPUs, summing to 16 min.", "r²SCAN+U relaxation, 2 runs (20 atoms, spin-polarised): 80 s (36 k-points, 9 steps) and 5.1 min (180 k-points, 5 steps) on 4 vCPUs (Intel Xeon).", "r²SCAN+U relaxation (20 atoms, 90 k-points, spin-polarised, 4 steps): 23 s on 16 vCPUs (AMD EPYC).", "r²SCAN+U single point with band energies (20 atoms, 180 k-points, bands at 117 k-points, spin-polarised): 4 s on one H100 GPU.", "r²SCAN+U single point with band energies (20 atoms, 180 k-points, bands at 42 k-points, spin-polarised): 88 s on 4 vCPUs (Intel Xeon Platinum 8488C).", "The learned potential PET-OMat, first guess at the structure, which DFT may not use (20 atoms): 10 s on 4 vCPUs (AMD EPYC).", "r²SCAN+U single point, 26 runs (20 atoms, spin-polarised): from 12 s (24 k-points, light settings) to 37 s (36 k-points, light settings) on 4 vCPUs (AMD EPYC), summing to 11 min.", "r²SCAN+U single point, 20 runs (spin-polarised): from 6 s (20 atoms, 36 k-points, light settings) to 8.1 min (80 atoms, 48 k-points) on 16 vCPUs (AMD EPYC), summing to 12 min.", "r²SCAN+U relaxation, 3 runs (spin-polarised): from 17 s (20 atoms, 36 k-points, 5 steps) to 12 min (80 atoms, 3×3×3 k-mesh, 7 steps) on 16 vCPUs (AMD EPYC), summing to 13 min.", "r²SCAN+U single point with band energies, 6 runs (spin-polarised): from 18 s (20 atoms, 180 k-points, bands at 14 k-points) to 13 min (80 atoms, 48 k-points, bands at 45 k-points) on 16 vCPUs (AMD EPYC), summing to 38 min.", "The learned potential PET-OMat, relaxations of the shaken end members, with the choice of their supercell (80 atoms): 36 s on 4 vCPUs (AMD EPYC).", "icet and the learned potential PET-OMat, search for a special quasirandom structure, and its relaxation to start DFT from (80 atoms): 40 s on 4 vCPUs (AMD EPYC).", "r²SCAN+U relaxation, unconverged, 2 runs (80 atoms, 3×3×3 k-mesh, spin-polarised): 14 min (7 steps) and 20 min (6 steps) on 16 vCPUs.", "HSE06 single point with band energies (80 atoms, 8 k-points, bands at 2 k-points, spin-polarised): 10 min on 32 vCPUs (AMD EPYC).", "Together these used 41 vCPU-hours and 4 s of an H100.", "Its runs, timed or not, include those on its pure end members."]}}